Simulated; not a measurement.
{"formula": "Ba3ZrS5", "space_group": "I4/mcm", "property": "orbital make-up of the electronic states", "method": {"name": "r²SCAN+rVV10, with Löwdin's projections of the states", "program": "our DFT code", "known_error": "In our tests on 61 crystals, our DFT code and VASP agreed within 0.05 eV on a centre and 1 point on a share nine times in ten, but another choice of orbitals often changes a share by 10 to 60% of itself, and typically moves a centre by 0.1 eV, or by 0.3 for an early metal's d and 0.7 for a metal's p."}, "notes": ["Our DFT code projects the states on free atoms' orbitals, made orthogonal by Löwdin's method, and our own script averages over energy, so counts and shares are approximate.", "A shell's centre is the mean energy of the middle 80% of its filled states, over all its element's atoms, and its marks are the means around their 10% and 90% points. Its count includes its share of the bonds, so a formally empty shell has one too.", "Energies are from the valence-band top, and states are counted down to −17 eV. A shell may have gaps between its marks, so its centre is a mean and needn't be a level. Weight in a distant band can pull a mark far out, and the centre too.", "The shares of the highest filled and the lowest empty state are means over any states that are degenerate with them. Those within 0.3 eV can differ, since a flatter band nearby can outweigh that state.", "The rest of the states lies in shells that aren't named, such as most elements' outer s, or in no orbital, as between the atoms. Most metals' empty p shells aren't projected on, so their neighbours' counts and shares take in part of that weight.", "The empty d shell of Ba is projected on for the shares, and not for the counts.", "The d shell of Ba is wide enough to take in part of the neighbours' states, so its weight in the filled states can be too high.", "These states are calculated without spin–orbit coupling, which would split Ba 5p.", "The remaining notes are on the crystal's structure and ground state.", "The gap in r²SCAN+rVV10 is typically 20 to 30% too narrow, by our tests."], "values": {"filled_shells": {"Ba 5p": {"electrons_per_atom": 6.0, "centre_eV": -12.54, "lower_mark_eV": -13.3, "upper_mark_eV": -11.4}, "Zr 4d": {"electrons_per_atom": 2.8, "centre_eV": null, "lower_mark_eV": null, "upper_mark_eV": -2.0}, "S 3p": {"electrons_per_atom": 5.1, "centre_eV": -2.13, "lower_mark_eV": -3.3, "upper_mark_eV": -0.5}}, "shares_within_0.3_eV_of_the_valence_band_top_percent": {"S 3p": 89, "Ba 5d": 7, "Zr 4d": 1, "the rest": 4}, "shares_within_0.3_eV_of_the_conduction_band_bottom_percent": {"Ba 5d": 45, "Zr 4d": 38, "S 3p": 9, "the rest": 8}, "shares_of_the_highest_filled_state_percent": {"S 3p": 97, "Ba 5d": 2, "the rest": 2}, "shares_of_the_lowest_empty_state_percent": {"Ba 5d": 47, "Zr 4d": 37, "S 3p": 10, "the rest": 6}}, "structure": {"cell": {"a": 8.423, "c": 14.475}, "sites": [["Ba", "4a", 0, 0, 0.25], ["Ba", "8h", 0.1601, 0.6601, 0], ["Zr", "4b", 0, 0.5, 0.25], ["S", "4c", 0, 0, 0], ["S", "16l", 0.1567, 0.6567, 0.3514]], "relaxed_in": "r²SCAN+rVV10", "starting_structure": "a calculated one from the Alexandria database"}, "ground_state": {"method": "r²SCAN+rVV10", "program": "our DFT code", "energy_above_hull_meV_per_atom": 63, "magnetic_order": "none"}, "notes_on_the_results": {"notes": ["Part of Zr 4d lies far down, among the s bands, which pull its lower mark down to −9.5 eV, and can pull its centre too, which comes out at −3.27 eV, so neither is given as a value.", "The highest energy at which Ba 5p holds most of the states is −12.02 eV, with no empty range between that and the next filled states."]}, "run_times": {"this_property": ["Our DFT code, r²SCAN+rVV10 single point with density of states, 2 runs (18 atoms, 4×4×4 k-mesh, 8×8×8 k-mesh for the density of states): 25 to 32 s each on 16 vCPUs (AMD EPYC).", "Of these, the runs added for the analysis of the shells (methods run: r²SCAN+rVV10) used 8.5 vCPU-minutes.", "Of these, the runs added for the analysis of the band edges (methods run: r²SCAN+rVV10) used 6.7 vCPU-minutes.", "A calculation may also rest on runs that weren't added for it."]}}